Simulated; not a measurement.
{"formula": "Y8AsP4S3", "space_group": "R-3m", "property": "relaxed structure and formation energy", "method": {"name": "r²SCAN", "program": "dft", "known_error": "On compounds other than oxides and halides in our tests, it missed measured formation enthalpies by 0.06 eV per atom and volumes by 1.6% on average. Its competing phases and elements may have used any of our builds. Put on one zero, their energies agreed within 0.13 meV per atom in nine of ten, but about one magnetic run in fifty ended in another state."}, "notes": ["A learned potential took the relaxation's first steps, and DFT finished it. No distortion of lower symmetry was looked for, except any that an order of spins or orbitals brings, so the crystal may be unstable against one.", "The hull is built from a list of measured and predicted phases of these elements, in the same method. Most of those were relaxed by a learned potential and then loosely by DFT, which in a few left the potential's cell as it was.", "In our tests the cohesive energies of 22 transition metals missed by 0.4 eV per atom on average, and a compound carries its elements' errors in proportion.", "The states at the Fermi level are averaged over about 0.1 eV.", "A label such as Y1 counts that element's sites, in the structure's order.", "The formation energy is relative to hcp Y (ferromagnetic in r²SCAN, unlike the real metal; the moments lower that metal by about 40 meV per Y atom), black As (not its usual form), black P (measured enthalpies usually start from red P or else from white P, which lies higher) and orthorhombic S₈.", "Our list of phases has no other structure of this formula, so none was compared."], "structure": {"cell": {"a": 7.98, "c": 19.579}, "sites": [["Y", "6c", 0, 0, 0.2469], ["Y", "18h", 0.1668, 0.8332, 0.5807], ["As", "3a", 0, 0, 0], ["P", "3b", 0, 0, 0.5], ["P", "9d", 0.5, 0, 0.5], ["S", "9e", 0.5, 0, 0]], "relaxed_in": "r²SCAN", "before_relaxation": {"source": "a calculated one from the Alexandria database", "space_group": "R-3m", "cell": {"a": 7.99, "c": 19.611}, "sites": [["Y", "6c", 0, 0, 0.247], ["Y", "18h", 0.1666, 0.8334, 0.5806], ["As", "3a", 0, 0, 0], ["P", "3b", 0, 0, 0.5], ["P", "9d", 0.5, 0, 0.5], ["S", "9e", 0.5, 0, 0]]}}, "values": {"formation_energy_eV_per_atom": -2.08, "energy_above_hull_meV_per_atom": 2, "cohesive_energy_eV_per_atom": 5.72, "band_gap_eV": 0.0, "states_at_fermi_level_per_eV_per_atom": 0.28, "unenhanced_sommerfeld_coefficient_mJ_per_K2_per_mol_of_atoms": 0.66, "density_g_per_cm3": 4.64, "volume_Å3_per_atom": 22.5, "magnetic_order": "none", "dimensions_of_bonding": 3, "is_polar": false, "nearest_neighbours_Å": {"Y–P": 2.79, "Y–As": 2.85, "Y–S": 2.85}, "neighbours": {"Y1": "3 P at 2.79 Å and 3 S at 2.86 Å [YP₃S₃ octahedron]", "Y2": "3 P (2 at 2.79 and 1 at 2.80 Å), 1 As at 2.85 Å and 2 S at 2.85 Å [YP₃AsS₂ octahedron]", "As": "6 Y at 2.85 Å", "P1": "6 Y at 2.80 Å", "P2": "6 Y at 2.79 Å", "S": "6 Y (4 at 2.85 and 2 at 2.86 Å)"}, "shortest_distances_of_other_pairs_Å": {"Y–Y": 3.9}, "lowest_mixture_of_other_formulas": [{"formula": "Y3P2S", "space_group": "Immm", "share_of_atoms": 0.5, "formation_energy_eV_per_atom": -2.08, "structure_is_from": "OQMD"}, {"formula": "Y2PS", "space_group": "R-3m", "share_of_atoms": 0.333, "formation_energy_eV_per_atom": -2.142, "structure_is_from": "the Materials Project"}, {"formula": "Y4As3S", "space_group": "I4/mmm", "share_of_atoms": 0.167, "formation_energy_eV_per_atom": -1.969, "structure_is_from": "Alexandria"}], "energy_above_that_mixture_meV_per_atom": 2}, "notes_on_the_results": {"notes": ["Through its 3 P and 3 S, Y1 shares edges with 12 Y, and corners with 6 Y (Y–P/S–Y 180°). Through its 1 As, 3 P and 2 S, Y2 shares edges with 12 Y, and corners with 6 Y (Y–P/As/S–Y 180°).", "No lower state came from starting with parallel spins."]}, "run_times": {"relaxation_and_ground_state": ["The learned potential PET-MAD, first guess at the structure, which DFT may not use (16 atoms): 14 s on 4 vCPUs (Intel Xeon).", "r²SCAN single point, 4 runs (16 atoms): from 11 s (98 k-points, light settings) to 18 s (98 k-points, spin-polarised, light settings) on 4 vCPUs (AMD EPYC), summing to 60 s.", "r²SCAN single point (16 atoms, 700 k-points): 14 s on 16 vCPUs (AMD EPYC).", "r²SCAN relaxation (16 atoms, 5×5×5 k-mesh, 4 steps): 9 s on 16 vCPUs (AMD EPYC).", "r²SCAN single point with band energies (16 atoms, 5×5×5 k-mesh, bands at 90 k-points): 17 s on 16 vCPUs (AMD EPYC).", "Together these used 16 vCPU-minutes."]}}